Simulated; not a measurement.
{"film": "amorphous In–Ga oxide (In:Ga = 3:1)", "defect": "one H in an oxygen vacancy", "method": "Plane-wave PAW DFT in VASP 6.6.1, with the potentials In_d, Ga_d_GW, Zn, O and H, at 450 eV, in a periodic amorphous cell of about 72 metal atoms, made self-consistent at the one k-point (¼, ¼, ¼). Each run begins with a rough one in PBEsol, which in a charged cell gives a BRMIX warning, as it starts from neutral atoms. Every run is a single point at a structure that r²SCAN relaxed in our DFT code, in a cell that a learned potential had quenched. A defect's structure is a minimum from a search about one site. It needn't be the lowest there, nor its charge the stable one. The cell has one defect for about 100 O, and a uniform background cancels any charge. Its O are matched to the perfect film's by the least movement, which also names any vacant site, and a distance from the defect is from the nearest of that site and its H. r²SCAN and LAK are meta-GGAs, and HSE06 is a screened hybrid. A quadrupole coupling, as NMR sees it, is C_Q = eQV_zz/h, where V_zz is the largest principal value in size of the electric field gradient at the nucleus, with the atoms at rest and no spin. η is that tensor's asymmetry, from 0 to 1, and near 1 the sign of C_Q means little. Q is 2.85783 for ²H, −25.58 for ¹⁷O, 772 for ¹¹⁵In, 107 for ⁷¹Ga and 122 for ⁶⁷Zn, in mb (Pyykkö, Mol. Phys. 116, 1328, 2018), the last good to 8%. The cores are frozen, so their polarisation is left out. The atoms described are any H, any hydroxyl's O, the nearest metal to any H on metal and, where electrons are trapped, the nearby metal or pair of metals whose spheres gain most s electrons in r²SCAN. Beside an H, those must also match the metals that hold the electrons in our DFT code. If that leaves no O or no metal, the most changed one is added, which is that within 4 Å whose 1s level the defect moves most, up or down. In, Ga and Zn count as bonded to O within 2.65, 2.35 and 2.5 Å, and to H within 2.45, 2.2 and 2.25, and H to O within 1.3.", "film's_making": "The film is modelled by 8 cubic, periodic and stoichiometric cells of 180 atoms, with no surface and no hydrogen of their own. A learned potential cooled each from a melt, at 10 K/ps from 1,900 to 700 K, at no pressure. r²SCAN relaxed the cells to zero pressure, though a cube keeps a shear stress of about 1 GPa, and aged them: it put a vacancy (neutral, and +2) or a proton at each O, or a hydride beside each metal atom, relaxed, undid that and relaxed again, and kept any form that was over 0.04 eV lower with no O–O or metal–metal bond. A wider search can still find lower ones. A sputtered or ALD film isn't made so, and its structure may differ.", "known_errors": "Against PySCF's r²SCAN with all electrons in 11 small molecules, the gradients at In, Ga and Zn were on average 10 to 12% too small with the usual potentials, and 2 to 4% with semicore ones, which free the next s and p shells. With either they were about 4% too small at O, and 3% too large at H. In four cells of amorphous InGaZnO₄, semicore potentials raised In's by 10%, Ga's by 9% and Zn's by 4%. No value here is corrected for that. In five defects' cells with the usual potentials, a cutoff of 600 eV or four k-points moved an element's in r²SCAN by under 1% on average. No larger cell was tried, and no second code has repeated a film.", "lab_check": "Against seven measured couplings of Zn, Ga and O in crystalline oxides and hydroxides, r²SCAN's median miss was 20%, which misses our bar of 15%, LAK's 20% and HSE06's 18%. r²SCAN's were 20 to 26% too small at three Ga, 43% at the one Zn, and up to 17% too large at three O. With semicore potentials, which we tried afterwards, its median miss was 18%. We found none at In or H, or in a film.", "series": "Quadrupole couplings: single H atoms in oxygen vacancies in amorphous In–Ga oxide (In:Ga = 3:1)", "cell": {"name": "cell 7, site 162", "atoms_with_no_defect": "In54 Ga18 O108", "side_Å": 13.26, "film's_density_g/cm³": 6.51}, "charge": "+1", "hydrogen_is": "H on metal", "metals_about_the_vacant_site_in_the_perfect_film": "In3Ga", "atoms_within_4_Å_of_the_defect_or_described_below,_by_their_numbers_in_this_cell,_xyz_in_Å": "the vacant site: 0.14 0.02 -0.12; H 179: 0.00 0.00 0.00; In 25: -0.38 -1.54 0.98; In 26: 0.52 1.68 1.57; Ga 58: 0.54 -0.10 -2.57; In 48: 2.57 -0.83 -0.07; O 108: 1.45 -1.49 -1.76; O 77: 0.32 2.70 -0.39; In 24: -1.69 2.02 -0.75; O 147: 0.02 -0.19 2.78; O 130: -1.07 0.98 -2.44; O 139: 2.39 0.68 1.50; O 83: -1.62 1.97 1.39; O 123: 1.63 -2.02 1.34; O 178: -1.76 -1.62 -1.81; O 170: -2.48 -1.38 1.33; O 164: 1.66 1.36 -2.72; O 112: -3.47 0.78 -0.19; O 103: -0.86 -3.47 0.05; In 11: -3.12 0.63 2.01; Ga 64: 1.45 3.15 -1.81; In 28: -3.53 -1.36 -0.68; In 16: 1.95 -1.12 3.24", "about_this_form": ["The film doesn't go back once this defect is undone, so its changes include a lasting rearrangement."], "nuclei": [{"nucleus": "²H of atom 179", "is": "an H on metal", "neighbours_(and_how_many_O_each_metal_has)": "In at 1.86 Å (5 O), In at 2.36 Å (5 O); nearest O at 2.73 and 2.75 Å", "C_Q_MHz": {"r²SCAN": 0.034, "LAK": 0.036, "HSE06": 0.035}, "η": {"r²SCAN": 0.18, "LAK": 0.18, "HSE06": 0.18}}, {"nucleus": "¹⁷O of atom 178", "is": "the most changed O within 4 Å", "neighbours_(and_how_many_O_each_metal_has)": "In at 2.02 Å (4 O), In at 2.12 Å (5 O), In at 2.13 Å (6 O)", "from_the_defect_Å": 3.0, "in_the_perfect_film": "In at 2.07 Å (4 O), Ga at 2.11 Å (6 O), In at 2.17 Å (6 O), In at 2.21 Å (5 O)", "moved_from_there_Å": 0.27, "in_the_perfect_film_in_r²SCAN": {"C_Q_MHz": 2.23, "η": 0.21}, "C_Q_MHz": {"r²SCAN": 3.1, "LAK": 2.83, "HSE06": 3.29}, "η": {"r²SCAN": 0.65, "LAK": 0.73, "HSE06": 0.62}}, {"nucleus": "¹¹⁵In of atom 25", "is": "the nearest metal to an H on metal", "neighbours": "O at 2.09, 2.14, 2.20, 2.28 and 2.51 Å; H at 1.86 Å; nearest metal In at 3.06 Å", "from_the_defect_Å": 1.86, "in_the_perfect_film": "O at 2.09, 2.14, 2.14, 2.21, 2.24 and 2.33 Å; nearest metal In at 3.02 Å", "moved_from_there_Å": 0.2, "in_the_perfect_film_in_r²SCAN": {"C_Q_MHz": 185, "η": 0.95}, "C_Q_MHz": {"r²SCAN": 231, "LAK": 231, "HSE06": 243}, "η": {"r²SCAN": 0.55, "LAK": 0.53, "HSE06": 0.55}}], "other_atoms_within_4_Å": {"columns": "the atom (and its neighbours), its distance from the defect in Å, C_Q in MHz in the perfect film in r²SCAN, the same here in r²SCAN, LAK and HSE06, and η here in r²SCAN", "rows": ["In 26 (5 O and 1 H, was 6 O) 2.36 234 247 243 260 0.35", "Ga 58 (4 O, was 6 O) 2.49 -11.7 27.6 27.7 28.3 0.26", "In 48 (5 O, was 6 O) 2.58 -229 -256 -254 -268 0.99", "O 108 (In2Ga) 2.59 4.51 5.16 4.83 5.39 0.34", "O 77 (In3Ga) 2.70 -2.15 -2.80 -2.64 -2.96 0.67", "In 24 (5 O) 2.74 195 152 151 158 0.96", "O 147 (In4) 2.79 -2.31 -2.57 -2.36 -2.72 0.55", "O 130 (In3Ga) 2.79 3.26 2.96 2.86 3.04 0.96", "O 139 (In4) 2.85 2.42 3.64 3.39 3.82 0.13", "O 83 (In4) 2.91 2.78 2.88 2.69 3.04 0.56", "O 123 (In3) 2.92 3.22 3.43 3.24 3.53 0.47", "O 170 (In4) 3.13 -1.87 -1.97 -1.85 -2.11 0.98", "O 164 (InGa2) 3.29 5.06 5.72 5.43 5.87 0.04", "O 112 (In4) 3.56 1.45 1.95 -1.90 2.08 0.96", "O 103 (In4) 3.57 -1.45 1.12 -0.98 1.26 0.87", "In 11 (6 O) 3.77 -169 -164 -161 -172 0.96", "Ga 64 (5 O, was 4 O) 3.78 14.4 20.9 21.3 21.5 0.53", "In 28 (5 O) 3.84 -238 -206 -204 -220 0.51", "In 16 (6 O) 3.95 -223 185 184 194 0.91"]}, "run_times": ["r²SCAN ground state, with core levels and field gradients, in VASP, 2 runs (180 atoms): 599 to 654 s each on 16 vCPUs (Intel Xeon).", "LAK ground state, with core levels and field gradients, in VASP (180 atoms): 892 s on 16 vCPUs (AMD EPYC).", "HSE06 ground state, with core levels and field gradients, in VASP (180 atoms): 3,516 s on 16 vCPUs (AMD EPYC)."]}